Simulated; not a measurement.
{"formula": "Rh3Si7", "space_group": "Im-3m", "property": "optical response and colour of a metal", "method": {"name": "r²SCAN", "program": "dft", "known_error": "In our tests on 21 metals, its reflectance near 633 nm missed the measured one by 4 percentage points in the median, but by 19 to 28 in copper, TiN and AuAl₂, and in an earlier test by 38 in VN."}, "notes": ["The spectrum is that of independent particles, without local fields or spin–orbit coupling. The free electrons' damping isn't calculated, but taken as 0.1 eV. The transitions between bands are smeared by 0.1 eV, and their lifetimes, which would smooth peaks and dips, are left out.", "A reflectance is a flat surface's at normal incidence, and the colour is that of its mirror reflection in daylight. They and ε are means over polarisations. The film is free-standing and has that mean ε, and the sunlight is AM1.5G. The sphere is far smaller than the wavelength, and a value for a range is a mean over photon energy."], "caution": "Some of these results are doubtful; see the notes after them.", "structure": {"cell": {"a": 8.341}, "sites": [["Rh", "12e", 0.3397, 0, 0], ["Si", "12d", 0.25, 0, 0.5], ["Si", "16f", 0.1683, 0.1683, 0.1683]], "relaxed_in": "r²SCAN", "starting_structure": "a guess, made by putting other elements into a known structure and scaling its cell"}, "values": {"unscreened_plasma_energy_of_free_electrons_eV": null, "lowest_plasmon_eV": null, "interband_onset_eV": null, "reflectance_percent": {"450 nm": 53, "550 nm": 51, "633 nm": 48, "650 nm": 48}, "permittivity_at_633_nm": {"ε1": 22, "ε2": 16}, "interband_ε2": {"0.5 eV": 14, "0.75 eV": 8.5, "1 eV": 7.9, "1.25 eV": 11, "1.5 eV": 9.1, "2 eV": 15, "3 eV": 29, "5 eV": 15}, "colour_CIELAB": {"L*": 76, "a*": -1, "b*": -2, "C*": 2}, "sunlight_absorbed_by_an_opaque_piece_percent": 51, "daylight_through_a_10_nm_film_percent": 19, "absorption_of_a_small_sphere_in_water_um2_per_um3": {"400 to 700 nm": 5.4, "700 to 1350 nm": 1.6}, "mean_interband_ε2_from_800_to_2500_nm": 9.5}, "ground_state": {"method": "r²SCAN", "program": "dft", "energy_above_hull_meV_per_atom": 110, "magnetic_order": "none"}, "notes_on_the_results": {"notes": ["In this method it is a semimetal, whose few free carriers depend on how the Fermi level is smeared. Their plasma energy comes out about 0.5 eV, which is too rough to count as a value, and the plasmon gets none either.", "Up to 8 eV, the mean ε₂ of the transitions between bands has a local peak of 32 at 3.1 eV. It is already over 1 at 0.3 eV, the lowest energy that is looked at, so no onset is given.", "The absorption of a small sphere of it in water has no strong, clear peak between 0.5 and 5 eV, but rises to 35 μm² per μm³ by 5 eV. The sphere's plasmon needs ε₁ near −3.5 and a small ε₂.", "The remaining notes are on the crystal's structure and ground state.", "The ground state's bands, in r²SCAN, touch or overlap only slightly, and that functional can close a real gap."]}, "run_times": {"this_property": ["r²SCAN single point with independent-particle optics (20 atoms, 5×5×5 k-mesh, 198 bands, k·p interpolation between the k-points): 54 s on 4 vCPUs (AMD EPYC)."]}}